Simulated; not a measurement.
{"formula": "C15H17Cl2NO", "space_group": "Cc", "property": "Bader charges", "method": {"name": "r²SCAN+rVV10, with Bader's analysis of the density", "program": "our DFT code", "known_error": "In our tests on over 100 crystals, our DFT code's and VASP's mean charges of an element differed by 0.01 e in the median, and by about 0.3 e at most, in perchlorates, where our DFT code's match a calculation with all the electrons."}, "notes": ["Sites are numbered by element in the order of the structure's list, and are given only where an element's atoms differ by 0.05 e or more.", "A Bader charge is not an oxidation state: in a salt it's usually smaller, and in an alloy it also counts how the atoms share the space.", "Our own script averages the atoms' charges, and gives any maximum of the density on a bond between two like atoms of a non-metal or metalloid to those atoms.", "The remaining notes are on the crystal's structure and ground state.", "In a crystal of molecules, the gap in r²SCAN+rVV10 was typically 35 to 45% narrower than by G₀W₀ in our tests."], "structure": {"cell": {"a": 15.398, "b": 13.249, "c": 6.534, "beta": 92}, "sites": [["C", "4a", 0, 0.0715, 0], ["C", "4a", -0.0007, 0.3663, 0.4708], ["C", "4a", 0.0551, 0.1901, 0.2544], ["C", "4a", 0.0672, 0.13, 0.0826], ["C", "4a", 0.0957, 0.354, 0.438], ["C", "4a", 0.1263, 0.2568, 0.3393], ["C", "4a", 0.1368, 0.3579, 0.2334], ["C", "4a", 0.1867, 0.1594, 0.6218], ["C", "4a", 0.2542, 0.1506, 0.2979], ["C", "4a", 0.2727, 0.1279, 0.7231], ["C", "4a", 0.3391, 0.1225, 0.4077], ["C", "4a", 0.4064, 0.3664, 0.7595], ["C", "4a", 0.4193, 0.4264, 0.5888], ["C", "4a", 0.4605, 0.2371, 0.0204], ["C", "4a", 0.4738, 0.3079, 0.8445], ["H", "4a", 0.0103, 0.0255, 0.866], ["H", "4a", 0.1293, 0.1306, 0.0099], ["H", "4a", 0.1392, 0.3812, 0.5601], ["H", "4a", 0.1454, 0.0921, 0.5941], ["H", "4a", 0.1525, 0.2103, 0.7235], ["H", "4a", 0.2201, 0.0804, 0.2534], ["H", "4a", 0.2629, 0.0823, 0.8597], ["H", "4a", 0.2667, 0.1934, 0.159], ["H", "4a", 0.3099, 0.1958, 0.7659], ["H", "4a", 0.3431, 0.3646, 0.8275], ["H", "4a", 0.3767, 0.0723, 0.3124], ["H", "4a", 0.3661, 0.4709, 0.524], ["H", "4a", 0.3769, 0.1907, 0.446], ["H", "4a", 0.3913, 0.2311, 0.0496], ["H", "4a", 0.4659, 0.1026, 0.8342], ["H", "4a", 0.4918, 0.2665, 0.1616], ["H", "4a", 0.4901, 0.08, 0.0949], ["O", "4a", 0.3226, 0.0677, 0.5903], ["N", "4a", 0.2034, 0.2132, 0.4324], ["Cl", "4a", 0.0732, 0.3838, 0.0096], ["Cl", "4a", 0.241, 0.4115, 0.2196]], "relaxed_in": "r²SCAN+rVV10", "starting_structure": "a measured one from the Crystallography Open Database"}, "values": {"mean_charges_e": {"C": 0.14, "H": 0.03, "O": -1.12, "N": -1.09, "Cl": -0.23}, "charges_of_unlike_sites_e": {"C1": -0.05, "C2": 0.03, "C3": -0.02, "C4": -0.05, "C5": -0.02, "C6": 0.38, "C7": 0.2, "C8": 0.34, "C9": 0.35, "C10": 0.5, "C11": 0.49, "C12": -0.05, "C13": -0.04, "C14": 0.03, "C15": -0.03, "H1": 0.07, "H2": 0.03, "H3": 0.09, "H4": 0.0, "H5": 0.03, "H6": 0.01, "H7": 0.04, "H8": 0.02, "H9": 0.02, "H10": 0.04, "H11": 0.05, "H12": 0.06, "H13": 0.03, "H14": 0.01, "H15": 0.04, "H16": 0.03, "H17": 0.02}, "mean_basin_volumes_Å3": {"C": 8.9, "H": 6.5, "O": 14.0, "N": 10.9, "Cl": 30.0}}, "ground_state": {"method": "r²SCAN+rVV10", "program": "our DFT code", "energy_above_hull_meV_per_atom": 247, "magnetic_order": "none"}, "notes_on_the_results": {"notes": ["The remaining notes are on the crystal's structure and ground state.", "Its volume ends 5% smaller than in the measured structure from which it began. The calculation leaves out thermal and zero-point expansion."]}, "run_times": {"this_property": ["Our DFT code, r²SCAN+rVV10 single point with Bader charges (72 atoms, 64 k-points): 48 s on 16 vCPUs (Intel Xeon)."]}}